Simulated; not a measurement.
{"formula": "Gd3Cu3Sb4", "space_group": "I-43d", "property": "a calculation that gave no result", "of": {"calculation": "magnetocrystalline anisotropy", "settings": {"functional": "r2SCAN", "self-consistent": true}}, "method": {"name": "magnetocrystalline anisotropy, for the crystal as relaxed in r²SCAN", "program": "dft"}, "notes": ["The remaining notes are on the crystal's structure and ground state.", "r²SCAN can choose the wrong magnetic order, or give one to a crystal that really has none."], "caution": "The crystal's structure or ground state is in some doubt; see the notes after the results.", "structure": {"cell": {"a": 9.616}, "sites": [["Gd", "12a", 0.375, 0, 0.25], ["Cu", "12b", 0.875, 0, 0.25], ["Sb", "16c", 0.0784, 0.0784, 0.0784]], "relaxed_in": "r²SCAN", "starting_structure": "a calculated one from the Materials Project"}, "ground_state": {"method": "r²SCAN", "program": "dft", "energy_above_hull_meV_per_atom": 0, "magnetic_order": "ferrimagnetic", "kind_of_order_is_decided_in_this_method": false}, "notes_on_the_results": {"notes": ["The anisotropy is not settled, since the spins' response to spin–orbit coupling comes out unstable. An unstable response may be the method's fault, or the calculated collinear order may be no minimum.", "The remaining notes are on the crystal's structure and ground state.", "The magnetic order is undecided, since the lowest states are too close to rank with confidence.", "The ground state's band edges weren't searched for again with spin–orbit coupling, so its gap with that may be too wide.", "In r²SCAN, a gap as narrow as this crystal's is often half the real one, or less."]}, "run_times": {"this_calculation": ["r²SCAN single point with force-theorem magnetic anisotropy, stopped by an error, 3 runs (20 atoms, 32 k-points, spin-polarised): 2.1 to 3.5 min each on 16 vCPUs (AMD EPYC), summing to 8.0 min."]}}